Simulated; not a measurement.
{"film": "amorphous In–Ga–Zn oxide (In:Ga:Zn = 2:1:2)", "defect": "an added water molecule", "series": "Water molecules in amorphous In–Ga–Zn oxide (In:Ga:Zn = 2:1:2), from site to site", "method": "Plane-wave PAW DFT in our DFT code, at the one k-point (¼, ¼, ¼) and at the film's own fixed lattice. r²SCAN found the structures, with the middle of a smooth cutoff at 330 eV in the searches and then at 540 eV. HSE06, DD-PBE0 and HISS are single points at those structures, at 510 eV. DD-PBE0 has 1/ε∞ = 0.265 of exact exchange, by the film's calculated ε∞, and HISS is a double range-separated hybrid. An even number of electrons was relaxed without spin, and then tested for a lower magnetic state in r²SCAN, but not in the hybrids. \"HSE06, relaxed\" is no single point, but has each structure converged again in HSE06. At each charge DFT relaxed starting structures about the site. Where a first round of those gave a form of the wanted sort, with an even number of electrons, a learned potential proposed more. The lowest form of that sort was taken, which needn't be the lowest in the cell. Where hops were searched, it then settled, step by step, into any lower minimum that it reaches with its charge kept, either over less than 0.2 eV or, if that minimum is no hop away, by a way no higher than its lowest hop. The film wasn't annealed about it. Only the neutral molecule was searched, whole or split into two hydroxyls. For those, each H in turn was also tried on every O within 6 Å of the chosen one, so they needn't be neighbours. The first starts lay within about 3.5 Å of the chosen O, and were followed wherever they relaxed to. No dispersion correction was added, which would lower a molecule's energy in the film. Its turning and rattling are treated as harmonic vibrations, which is crude in a wide void. A formation energy counts from the free molecule at rest. The edges are from a 2×2×2 mesh through Γ. Electrons that spread over more than a quarter of the atoms are the band's, and give no value. Atoms' charges and spins, lengths and harmonic wavenumbers are r²SCAN's, the last with all but the defect's own atoms held. A free energy adds the ideal gases, those atoms' modes and an O₂'s spin states, less the chosen O's three modes for each O of the film that those atoms include or replace, and no other change in the film's vibrations or edges. To see whether the glass itself had relaxed, each of r²SCAN's forms was undone and relaxed, which can miss a gain. A form one hop away wasn't, and may include one. It's the end of a hop that was recorded, and others may end lower. In, Ga and Zn count as bonded to O, F or N within 2.65, 2.35 and 2.5 Å, and to Cl within 0.35 more. Two anions are bonded within 2.1 Å, or 2.3 with Cl. A metal's count of O leaves out an added O₂. Its bond to O is broken or made if it passes that length by 0.15 Å on both sides. Coordinates are in Å from the middle of the defect's anions, or from the O that has most of a lone hole, as are a form's distances to the chosen site and to other forms. The film's change leaves out any atom that is added or taken out, with its bonds.", "film's_making": "The film is modelled by 7 cubic, periodic and stoichiometric cells of 161 atoms, with no surface and no hydrogen of their own. A learned potential cooled each from a melt, at 10 K/ps from 1,900 to 700 K, at no pressure. 1 more of this film's cells was dropped for beginning to crystallise. r²SCAN relaxed the cells to zero pressure, though a cube keeps a shear stress of about 1 GPa, and aged them: it put a vacancy (neutral, and +2) or a proton at each O, or a hydride beside each metal atom, relaxed, undid that and relaxed again, and kept any form that was over 0.04 eV lower with no O–O or metal–metal bond. A wider search can still find lower ones. A sputtered or ALD film isn't made so, and its structure may differ.", "known_errors": "At 30 sites of ten such defects in three compositions, r²SCAN's search was repeated with up to twice the starts and other random shakes. Of their 55 forms, 51 kept their energy within 0.05 eV. The other four differed by 0.3 to 0.5 eV (20 to 35% of r²SCAN's mean gap), two each way, so a search can miss a lower form. In cells four times as large, relaxed again in r²SCAN at the lower cutoff and with no new search, 55 formation energies moved by 0.13 eV, and 39 levels by 0.12 (root mean squares; both about 9% of that gap). Those of charged added O, of two holes and of two trapped electrons moved by up to 0.5. At the same structures, 16 r²SCAN levels differed in VASP by 0.04 eV, and 47 formation energies by 0.08 (root mean squares; 3 and 6% of that gap).", "lab_check": "No energy or level of this defect in an amorphous film was compared with a measurement, so those and their trends with composition are unchecked. In crystals, the enthalpies of making Zn(OH)₂, GaOOH and In(OH)₃ from their metals' oxides and water vapour were compared with measured ones, at 298 K and with r²SCAN's harmonic modes. HSE06's were 20% off (0.14 eV for each H₂O; a root mean square), within our bar of 0.2 eV, DD-PBE0's 19%, HISS's 18% and r²SCAN's 6%. HSE06's changes between metals were off by 97% of the measured changes (0.2 eV), which misses our bar of 50%, mostly as it binds GaOOH's water too weakly. The other hybrids' were about as far off, and r²SCAN's by 25%.", "cell": {"atoms": "In28 Ga14 Zn28 O91", "side_Å": 12.62, "film's_density_g/cm³": 6.03}, "site": "cell 3, site 156, an O that was chosen beside its cell's widest void", "cell's_gap_eV": {"r²SCAN": 1.2, "HSE06": 2.32, "DD-PBE0": 3.15, "HISS": 3.23, "HSE06, relaxed": 2.36}, "charges": [{"charge": "0", "starting_structures": "157", "it_is": "two hydroxyls", "its_anions": [{"atom": "O", "its_metals_(and_how_many_O_each_has)": "In at 2.19 Å (6 O), Zn at 2.24 Å (5 O), In at 2.28 Å (6 O)", "Bader_charge_e": -1.24}, {"atom": "O", "its_metals_(and_how_many_O_each_has)": "Zn at 2.07 Å (5 O), Zn at 2.15 Å (4 O), In at 2.23 Å (6 O)", "Bader_charge_e": -1.3}], "hydrogen": [{"nearest_O_Å": 0.971, "next_O_Å": 1.95, "between_those_O_Å": 2.63, "nearest_O's_metals": "In at 2.19 Å (6 O), Zn at 2.24 Å (5 O), In at 2.28 Å (6 O)", "other_H_Å": 2.738, "Bader_charge_e": 0.58}, {"nearest_O_Å": 1.004, "next_O_Å": 1.59, "between_those_O_Å": 2.58, "nearest_O's_metals": "Zn at 2.07 Å (5 O), Zn at 2.15 Å (4 O), In at 2.23 Å (6 O)", "other_H_Å": 2.738, "Bader_charge_e": 0.61}], "from_the_chosen_site_Å": 2.93, "film's_change": {"furthest_move": "O by 0.83 Å", "move_over_0.5_Å": "5 O, 1 In and 1 Zn", "bonds_broken": "1 In–O and 1 Zn–O", "bonds_made": "2 In–O and 2 Zn–O"}, "atoms_within_3.5_Å_xyz": "H 0.76 0.25 -0.07; O 1.16 -0.60 0.15; O -1.16 0.60 -0.15; In -0.77 -1.09 1.25; H -1.93 0.15 -0.62; Zn -0.47 1.14 -2.11; O 0.35 0.29 2.71; O -0.33 -0.81 -2.68; O 1.51 1.30 -2.09; In 2.08 -0.81 -1.83; O -1.05 -2.80 -0.10; Zn 2.18 -0.01 2.05; Zn -2.09 2.41 0.25; O -3.07 -0.83 -1.14; O -2.66 -0.54 2.04", "its_own_atoms'_wavenumbers_cm⁻¹": [3642, 2924, 1183, 1108, 1066, 648, 473, 388, 374, 317, 294, 234], "formation_energy_eV": {"r²SCAN": -0.94, "HSE06": -0.57, "DD-PBE0": -0.59, "HISS": -0.59, "HSE06, relaxed": -0.57}, "to_add_for_a_free_energy_eV": {"against": "0.01 bar of H₂O"}, "lowest_form_of_the_other_sort": {"it_is": "a whole molecule", "its_anions": [{"atom": "O", "its_metals_(and_how_many_O_each_has)": "In at 2.27 Å (6 O)", "Bader_charge_e": -1.3}], "hydrogen": [{"nearest_O_Å": 0.981, "next_O_Å": 2.01, "between_those_O_Å": 2.98, "nearest_O's_metals": "In at 2.27 Å (6 O)", "other_H_Å": 1.702, "Bader_charge_e": 0.61}, {"nearest_O_Å": 1.132, "next_O_Å": 1.25, "between_those_O_Å": 2.38, "nearest_O's_metals": "In at 2.27 Å (6 O)", "other_H_Å": 1.702, "Bader_charge_e": 0.63}], "from_the_chosen_site_Å": 1.96, "film's_change": {"furthest_move": "O by 0.43 Å", "bonds_broken": "1 Zn–O", "bonds_made": "1 Zn–O"}, "atoms_within_3.5_Å_xyz": "O 0.00 0.00 0.00; H 0.45 -0.46 -0.74; H 0.77 0.13 0.82; In -0.65 2.15 -0.31; O 1.62 0.34 1.72; Zn -1.76 0.01 -1.84; O -1.50 -1.88 -1.34; Ga -1.68 -2.18 0.45; O -0.48 1.52 -2.29; O -2.57 1.06 -0.29; O 1.04 -1.22 -2.51; O -1.20 2.18 1.72; Ga -2.46 0.64 1.66; O -0.35 -2.68 1.55; Zn 2.58 -1.25 1.24; Zn 0.47 0.60 3.23; O 1.27 3.14 -0.19; O -3.00 -1.13 1.20; Zn 2.25 2.20 1.43; O -1.39 -0.12 3.17", "its_own_atoms'_wavenumbers_cm⁻¹": [3425, 1641, 1303, 1104, 932, 783, 488, 264, 177], "formation_energy_eV": {"r²SCAN": -0.83, "HSE06": -0.5, "DD-PBE0": -0.52, "HISS": -0.58, "HSE06, relaxed": -0.5}, "to_add_for_a_free_energy_eV": {"against": "0.01 bar of H₂O", "100 °C": 0.78}}}], "two_hydroxyls_over_the_whole_molecule_eV": {"r²SCAN": -0.11, "HSE06": -0.07, "DD-PBE0": -0.07, "HISS": 0.0, "HSE06, relaxed": -0.06}, "note_on_the_runs": "A run of rough relaxations has up to four, with the time of all and the steps of the longest.", "run_times": ["rough r²SCAN relaxations of a search, in our DFT code, 43 runs (161 to 164 atoms): 64 to 1,953 s each on 4 vCPUs (AMD EPYC, Intel Xeon).", "relaxations with a learned potential, and not DFT (164 atoms): 7 s on one shared H100.", "r²SCAN relaxation and single point, in our DFT code, 5 runs (161 to 164 atoms): 139 to 455 s each on 8 vCPUs (AMD EPYC, Intel Xeon).", "single points in HSE06, DD-PBE0, HISS, with the search for lower states, in our DFT code, 2 runs (164 atoms): 45 to 74 s each on one H100.", "HSE06 relaxation and single point, in our DFT code, 2 runs (164 atoms): 23 to 41 s each on one H100.", "r²SCAN force constants by finite differences, in our DFT code, 3 runs (161 to 164 atoms): 245 to 1,368 s each on 8 vCPUs (AMD EPYC, Intel Xeon).", "the molecule H₂O in each method, with its modes, in our DFT code (3 atoms): 156 s on 8 vCPUs (AMD EPYC).", "rough r²SCAN relaxations of a search, in our DFT code (161 atoms): 42 s on 8 vCPUs (AMD EPYC).", "single points in HSE06, DD-PBE0, HISS, with the search for lower states, in our DFT code (161 atoms): 58 s on one H200.", "HSE06 relaxation and single point, in our DFT code (161 atoms): 19 s on one H200.", "single points in r²SCAN, HSE06, DD-PBE0, HISS, with the search for lower states, in our DFT code (161 atoms): 119 s on one H200.", "single points in HSE06, with the search for lower states, in our DFT code (161 atoms): 34 s on one H200."]}